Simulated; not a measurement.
{"material": "amorphous SiO₂/largely crystalline HfO₂ with an oxide layer of P, at 3.6×10¹⁴ cations/cm²", "family": "thinner and thicker dipole layers between amorphous silica and largely crystalline hafnia", "design": {"dopant": "P", "codopant": null, "share": 50, "cations": 4}, "added_cations_1e14_per_cm2": {"P": 3.63}, "method": "Learned potentials made this structure. NEP89 quenched the two films, and PET-MAD relaxed them, and then, with every mass set to 25 u, melted the middle of the stack at 5000 K, held it at 3200 K for 4.5 ps, cooled it to 1400 K in 9 ps and then to 100 K, and relaxed it. r²SCAN at 500 eV (PAW, Γ point, dipole correction) then relaxed it for up to 12 steps, towards 0.12 eV/Å. Atoms tagged 0 stayed where the potentials put them, and those tagged 2 moved as one body. The undoped stacks' and crystalline oxides' values were calculated beforehand in the DFT code, with the same PAW files. A threshold shift is the vacuum step of a blank, which is the same stack with a layer of HfO₂, less this stack's. In trials with P alone, at eight cations a cell, no chain of bonds joined the silica to the hafnia in 3 of 16 cells. The shift of such a cell is that of two separate faces with the oxide between them, and not of a bonded gate stack. The blank's layer has as many cations as this one. What HSE06 adds to the blank is taken from a blank with eight. No cell was tested for whether bonds still join the silica to the hafnia.", "check_against_measurements": "At this dose the method failed its check. With La, Al and Y, mean shifts from the blank were 0.165 V off, where predicting no shift gives 0.166, though the three came out in the measured order. From the stack with no layer, which wasn't the check's zero, they were 0.05 V off. The measured values were interpolated or scaled from other doses, and the other elements and quantities are unchecked at this one. No measured shift was compared for P.", "limits": "There is no silicon channel, gate metal or fixed charge, and the layer was put at the interface by hand. The potentials have no explicit long-range electrostatics. PET-MAD's energies favour large dipoles more than r²SCAN's do, so it probably exaggerates differences between layers. The slab's free faces can set its gap. The melt's height is fixed by an assumed volume for each oxide, which the added thickness mostly repeats.", "note": "This is one small glass. Its step scatters from glass to glass by 0.6 to 1.2 V, depending on the layer, so only the mean of many is a prediction. A state's shares are as the DFT code divides it among the atoms, and another division would give other shares.", "zero_of_the_shifts": "The blank only adds HfO₂ to HfO₂, which should shift nothing, yet its vacuum step lies 0.21 ± 0.05 V from that of the stack with no layer, for an unknown cause. So the zero of these shifts is unsure by about that much, and those from the blank were mostly more negative than the measured ones.", "threshold_shift_of_all_cells_V": {"mean": -0.43, "standard_error": 0.091, "cells": 123, "mean_from_the_stack_with_no_layer": -0.207}, "r2SCAN": {"vacuum_step_hafnia_less_silica_eV": -0.195, "slab_gap_eV": 4.149, "highest_filled_state_shares": {"O": 0.94, "Si": 0.0, "Hf": 0.06, "P": 0.01}, "lowest_empty_state_shares": {"O": 0.67, "Si": 0.26, "Hf": 0.06, "P": 0.02}, "threshold_shift_V": -2.175, "largest_force_left_eV_per_angstrom": 0.114, "dopants": {"P": {"effective_coordination_number": 3.98, "oxygen_bond_angstrom": 1.537, "share_of_its_oxygens_on_Si": 0.31, "share_of_its_oxygens_on_Hf": 0.69}}, "Si_O_Si_bridges": 43, "oxygens_on_one_Si": 10, "O_O_bonds": 0}, "structure_from_the_learned_potentials": {"cell_angstrom": [10.5, 10.5, 29.0], "elements": "O O Si O Si Si Si O O O O Si O O O O O O O Si O Si O Si O Si Si O O Si O Si O O O O O Si O O Si O Si Si O O Si O O O O Si Si O O O Si O Si O O O O O O O O Si O Si Si O O O O O Hf O O Hf Hf Hf O O Hf O O O O O Hf O O Hf Hf Hf Hf O O O O O Hf O Hf O O O Hf O O O O O O O Hf Hf Hf Hf Hf O Hf Hf O O O O O O Hf O O Hf O O O Hf O O Hf O O O O O P P O O O O P O P O O O", "tags": "10101110010010010110101010010010010000111011101000000100111001110110001011212111111121122221121212111121122121122222111111212111111121111221111111111111111111", "positions_angstrom": [[3.374, 1.626, 10.146], [4.858, 1.587, 7.644], [5.051, 6.965, 9.469], [4.294, 5.002, 6.722], [10.496, 1.669, 11.356], [4.242, 3.652, 13.816], [3.229, 9.524, 14.361], [9.667, 4.363, 6.126], [8.791, 8.791, 8.27], [1.378, 2.255, 11.9], [9.619, 6.216, 7.79], [8.195, 3.984, 6.747], [4.449, 6.22, 10.724], [8.882, 0.385, 5.175], [7.023, 5.058, 6.391], [10.046, 2.869, 10.28], [2.601, 3.229, 5.91], [3.811, 2.505, 12.704], [7.446, 2.437, 10.412], [2.325, 1.642, 6.011], [9.998, 6.035, 12.34], [7.65, 1.052, 6.021], [4.707, 10.169, 14.056], [9.894, 7.629, 8.526], [7.008, 0.378, 13.658], [5.708, 5.776, 6.979], [1.197, 8.036, 6.25], [7.925, 7.519, 11.442], [0.794, 8.129, 7.848], [0.125, 5.529, 6.696], [5.869, 8.248, 10.01], [8.999, 10.402, 8.275], [2.305, 1.253, 7.614], [1.17, 6.2, 14.31], [0.942, 1.291, 5.268], [7.701, 0.554, 7.573], [5.988, 5.991, 8.566], [3.509, 1.893, 8.521], [7.139, 10.214, 11.002], [3.23, 4.018, 14.997], [3.372, 5.523, 11.674], [0.524, 9.231, 5.398], [6.8, 8.646, 11.24], [2.883, 2.61, 11.39], [2.82, 4.174, 10.986], [8.339, 3.732, 8.344], [0.847, 6.751, 12.883], [3.242, 3.494, 8.53], [4.696, 9.592, 7.087], [5.389, 7.23, 6.317], [7.774, 2.646, 5.968], [4.857, 0.524, 6.386], [4.173, 8.086, 6.995], [8.425, 5.017, 10.582], [3.883, 7.493, 8.488], [3.593, 0.827, 5.402], [8.58, 3.547, 9.912], [3.942, 6.946, 18.58], [9.064, 6.418, 11.098], [1.544, 5.079, 7.356], [6.196, 0.616, 5.487], [9.054, 1.424, 12.124], [5.713, 3.153, 14.263], [10.025, 7.232, 10.07], [0.556, 6.672, 5.629], [9.167, 0.509, 9.76], [3.173, 8.013, 14.772], [10.387, 0.167, 5.755], [2.803, 8.039, 6.134], [2.924, 4.26, 7.126], [8.054, 1.007, 10.887], [10.269, 0.291, 7.365], [5.064, 2.742, 20.384], [8.501, 0.951, 21.034], [6.109, 4.47, 22.001], [2.138, 6.546, 11.907], [1.834, 6.216, 22.978], [5.045, 6.234, 20.717], [1.62, 2.112, 17.084], [1.966, 6.152, 18.968], [6.733, 9.41, 17.095], [7.121, 2.007, 14.976], [6.243, 7.525, 17.862], [8.464, 8.12, 21.041], [9.519, 0.968, 22.756], [0.766, 4.407, 19.441], [0.404, 1.403, 19.55], [6.107, 0.969, 22.008], [8.305, 2.717, 23.103], [3.164, 7.968, 22.94], [6.997, 6.222, 21.383], [2.406, 9.801, 12.927], [0.392, 8.366, 12.792], [1.834, 9.713, 22.982], [3.978, 7.945, 20.988], [6.998, 2.719, 21.384], [1.853, 2.76, 19.027], [8.303, 6.212, 23.098], [3.314, 4.279, 19.147], [8.987, 2.966, 15.394], [3.055, 0.941, 19.198], [8.51, 8.49, 17.061], [9.521, 4.468, 22.743], [0.268, 0.028, 14.088], [3.502, 0.564, 17.193], [3.16, 0.966, 22.929], [0.083, 2.71, 22.04], [9.964, 9.599, 19.304], [6.998, 9.72, 21.386], [8.598, 4.28, 20.927], [2.598, 6.077, 21.095], [8.303, 9.714, 23.109], [0.082, 6.215, 22.042], [0.081, 9.714, 22.051], [6.107, 7.97, 22.01], [0.794, 4.463, 23.816], [4.06, 4.5, 21.121], [4.092, 0.944, 21.137], [5.638, 3.213, 18.366], [9.373, 4.961, 19.081], [2.858, 5.993, 15.392], [6.72, 0.785, 16.344], [9.52, 7.968, 22.752], [8.789, 8.026, 18.89], [3.162, 4.47, 22.928], [10.375, 6.712, 18.898], [5.737, 5.162, 18.279], [1.91, 5.888, 17.037], [4.499, 2.258, 17.189], [2.144, 8.089, 19.681], [0.637, 0.647, 16.162], [2.581, 9.925, 21.176], [0.794, 0.968, 23.825], [8.951, 0.986, 18.964], [4.992, 9.687, 20.562], [2.654, 0.194, 15.325], [7.853, 6.233, 19.527], [1.833, 2.715, 22.976], [0.793, 7.962, 23.823], [7.428, 9.876, 19.14], [1.377, 9.932, 19.472], [4.733, 9.656, 17.341], [7.26, 2.38, 19.319], [2.616, 2.678, 21.107], [7.088, 3.367, 16.751], [1.586, 9.972, 17.47], [5.144, 6.493, 17.735], [6.148, 9.632, 13.915], [9.309, 3.031, 17.991], [4.205, 5.127, 13.015], [6.58, 8.806, 15.078], [0.486, 0.009, 11.52], [8.622, 3.654, 16.73], [6.045, 8.692, 12.677], [0.857, 9.836, 12.869], [9.434, 0.618, 17.031], [8.924, 5.12, 16.971], [4.716, 6.241, 16.297]]}, "structure_after_r2SCAN": {"cell_angstrom": [10.5, 10.5, 29.0], "elements": "O O Si O Si Si Si O O O O Si O O O O O O O Si O Si O Si O Si Si O O Si O Si O O O O O Si O O Si O Si Si O O Si O O O O Si Si O O O Si O Si O O O O O O O O Si O Si Si O O O O O Hf O O Hf Hf Hf O O Hf O O O O O Hf O O Hf Hf Hf Hf O O O O O Hf O Hf O O O Hf O O O O O O O Hf Hf Hf Hf Hf O Hf Hf O O O O O O Hf O O Hf O O O Hf O O Hf O O O O O P P O O O O P O P O O O", "tags": "10101110010010010110101010010010010000111011101000000100111001110110001011212111111121122221121212111121122121122222111111212111111121111221111111111111111111", "positions_angstrom": [[3.383, 1.598, 10.138], [4.858, 1.587, 7.644], [5.031, 6.936, 9.492], [4.294, 5.002, 6.722], [10.463, 1.59, 11.427], [4.284, 3.538, 13.854], [3.179, 9.369, 14.506], [9.667, 4.363, 6.126], [8.791, 8.791, 8.27], [1.374, 2.145, 11.912], [9.619, 6.216, 7.79], [8.195, 3.984, 6.747], [4.375, 6.152, 10.69], [8.882, 0.385, 5.175], [7.023, 5.058, 6.391], [10.031, 2.786, 10.313], [2.601, 3.229, 5.91], [3.783, 2.386, 12.763], [7.442, 2.4, 10.4], [2.325, 1.642, 6.011], [10.063, 5.955, 12.328], [7.65, 1.052, 6.021], [4.673, 9.963, 14.188], [9.894, 7.629, 8.526], [6.999, 0.146, 13.862], [5.708, 5.776, 6.979], [1.197, 8.036, 6.25], [7.984, 7.502, 11.475], [0.794, 8.129, 7.848], [0.125, 5.529, 6.696], [5.869, 8.176, 10.096], [8.999, 10.402, 8.275], [2.305, 1.253, 7.614], [1.066, 6.074, 14.48], [0.942, 1.291, 5.268], [7.701, 0.554, 7.573], [5.988, 5.991, 8.566], [3.509, 1.893, 8.521], [7.1, 10.181, 11.092], [3.25, 4.028, 14.983], [3.434, 5.404, 11.746], [0.524, 9.231, 5.398], [6.81, 8.591, 11.322], [2.884, 2.523, 11.433], [2.81, 4.088, 11.047], [8.339, 3.732, 8.344], [0.865, 6.629, 13.026], [3.242, 3.494, 8.53], [4.696, 9.592, 7.087], [5.389, 7.23, 6.317], [7.774, 2.646, 5.968], [4.857, 0.524, 6.386], [4.173, 8.086, 6.995], [8.467, 4.994, 10.573], [3.883, 7.493, 8.488], [3.593, 0.827, 5.402], [8.59, 3.511, 9.92], [3.812, 6.626, 18.946], [9.116, 6.389, 11.114], [1.544, 5.079, 7.356], [6.196, 0.616, 5.487], [9.003, 1.388, 12.162], [5.665, 2.916, 14.421], [10.048, 7.219, 10.064], [0.556, 6.672, 5.629], [9.134, 0.439, 9.787], [3.085, 7.838, 14.845], [10.387, 0.167, 5.755], [2.803, 8.039, 6.134], [2.924, 4.26, 7.126], [8.023, 0.966, 10.912], [10.269, 0.291, 7.365], [4.926, 2.331, 20.668], [8.365, 0.54, 21.28], [5.977, 4.057, 22.259], [2.223, 6.409, 12.141], [1.702, 5.803, 23.236], [4.926, 5.81, 20.989], [1.51, 1.759, 17.352], [1.813, 5.792, 19.208], [6.637, 9.06, 17.267], [7.003, 1.728, 15.237], [6.118, 7.263, 18.293], [8.321, 7.72, 21.286], [9.387, 0.554, 23.014], [0.67, 4.026, 19.677], [0.275, 1.007, 19.811], [5.976, 0.556, 22.266], [8.173, 2.304, 23.36], [3.032, 7.555, 23.197], [6.865, 5.809, 21.641], [2.363, 9.752, 13.086], [0.415, 8.247, 12.908], [1.702, 9.3, 23.239], [3.852, 7.522, 21.234], [6.866, 2.306, 21.641], [1.74, 2.36, 19.313], [8.171, 5.799, 23.356], [3.26, 3.842, 19.377], [8.862, 2.635, 15.668], [2.942, 0.529, 19.448], [8.358, 8.06, 17.266], [9.389, 4.055, 23.001], [0.195, -0.129, 14.251], [3.406, 0.186, 17.447], [3.028, 0.552, 23.187], [-0.049, 2.297, 22.297], [9.823, 9.193, 19.513], [6.866, 9.306, 21.644], [8.479, 3.868, 21.195], [2.475, 5.663, 21.339], [8.171, 9.3, 23.366], [-0.05, 5.802, 22.3], [-0.05, 9.3, 22.309], [5.975, 7.556, 22.268], [0.662, 4.05, 24.073], [3.936, 4.088, 21.403], [3.963, 0.527, 21.4], [5.445, 2.914, 18.654], [9.249, 4.559, 19.367], [2.752, 5.892, 15.604], [6.632, 0.443, 16.555], [9.388, 7.555, 23.009], [8.615, 7.626, 19.114], [3.03, 4.056, 23.185], [10.22, 6.317, 19.15], [5.567, 4.861, 18.412], [1.836, 5.647, 17.26], [4.424, 1.872, 17.451], [1.931, 7.69, 19.954], [0.535, 0.32, 16.404], [2.448, 9.517, 21.429], [0.662, 0.555, 24.083], [8.816, 0.595, 19.206], [4.866, 9.271, 20.81], [2.591, -0.049, 15.549], [7.714, 5.803, 19.788], [1.701, 2.302, 23.234], [0.661, 7.549, 24.081], [7.304, 9.525, 19.324], [1.235, 9.542, 19.71], [4.623, 9.265, 17.426], [7.104, 2.037, 19.577], [2.484, 2.274, 21.367], [6.95, 3.026, 17.029], [1.488, 9.613, 17.691], [5.008, 6.255, 18.041], [6.116, 9.409, 14.063], [9.168, 2.646, 18.256], [4.426, 4.924, 12.938], [6.495, 8.522, 15.2], [0.408, -0.086, 11.682], [8.483, 3.3, 17.014], [6.054, 8.554, 12.758], [0.812, 9.732, 13.02], [9.338, 0.239, 17.27], [8.804, 4.755, 17.26], [4.562, 6.21, 16.584]]}, "run_times": ["melt and quench of 2 cells with the learned potential PET-MAD, 64 runs (158 atoms): 2,179 to 6,415 s each on 4 vCPUs (AMD EPYC, Intel Xeon).", "r²SCAN relaxation, 128 runs (158 atoms): 103 to 735 s each on 16 vCPUs (AMD EPYC, Intel Xeon).", "HSE06 single point, 4 runs (158 atoms): 361 to 470 s each on 16 vCPUs (AMD EPYC)."]}